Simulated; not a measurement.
{"formula": "BaCo2As2", "space_group": "I4/mmm", "property": "core-level shift in X-ray photoemission", "of": {"line": "Co 2p", "reference": "CoTe₂, in space group 164"}, "method": {"name": "r²SCAN without spin–orbit coupling, with a core electron lifted to the Fermi level on one atom in a supercell of 60 atoms, and the valence electrons relaxed (ΔSCF). Our own script subtracts the reference crystal's result", "program": "VASP 6.6.1", "known_error": "Our only tests on magnets were ten lines of Fe, Co, Ni, NiO, Co₃Sn₂S₂, CuBi₂O₄ and VN (to which r²SCAN gives moments), of which divalent Cu's lay 1.5 eV below the measured one, and the others from 0.7 below to 0.4 above, while in ionic oxides without moments most lines were about 1 eV too high."}, "notes": ["A positive shift is a higher binding energy than the reference's. The initial-state part is from the level's depth in the ground state, and the screening part is positive where the hole is screened less well than in the reference. Satellites, vibrations and surfaces are left out.", "The level's depth is from the crystal's own cell, and the screening part from two runs of the supercell with the same settings, with the hole and without. There the hole's atom is a species of its own, and the others may have softer PAW files.", "The reference was calculated at its structure as relaxed in r²SCAN+rVV10.", "The remaining notes are on the crystal's structure and ground state.", "r²SCAN can give a metal moments that are too large, or that the real one lacks, and can choose the wrong order."], "caution": "Some of these results are doubtful; see the notes after them.", "values": {"binding_energy_from_the_fermi_level_eV": 778.06, "binding_energy_shift_eV": 0.0, "initial_state_part_eV": 0.45, "screening_part_eV": -0.45, "counted_from": "the Fermi level", "reference_counted_from": "the Fermi level"}, "structure": {"cell": {"a": 3.955, "c": 12.639}, "sites": [["Ba", "2a", 0, 0, 0], ["Co", "4d", 0, 0.5, 0.25], ["As", "4e", 0, 0, 0.3467]], "relaxed_in": "r²SCAN", "starting_structure": "a calculated one from the Materials Project"}, "ground_state": {"method": "r²SCAN", "program": "our DFT code", "energy_above_hull_meV_per_atom": 0, "magnetic_order": "antiferromagnetic"}, "notes_on_the_results": {"notes": ["The spins were started in the crystal's antiferromagnetic order. The reference, CoTe₂, is calculated with no moments allowed, so any shift includes what the moments themselves do. The calculated moment on Co, if it is real, would split the line into a multiplet. That is left out, since the level is averaged over both spins, so a spectrum's tallest peak may lie elsewhere. The hole changes its atom's valence moment from 1.1 to 0.0 μB. A real line then has satellites, and this is the energy of its best screened part.", "The remaining notes are on the crystal's structure and ground state.", "In its magnetic order, a distortion strains the crystal by up to 1.5%, which is averaged out in the structure that is given."]}, "run_times": {"this_property": ["VASP, r²SCAN ground state with its core levels, 2 runs: 1.9 min (3 atoms, 3,600 k-points) and 18 min (10 atoms, 480 k-points, spin-polarised) on 16 vCPUs (AMD EPYC).", "VASP, r²SCAN ΔSCF core-level binding energy from a ground state and a core-hole run, 2 runs: 18 min (54 atoms, 25 k-points) and 60 min (60 atoms, 3×3×3 k-mesh, spin-polarised) on 16 vCPUs (AMD EPYC).", "Together these used 26 vCPU-hours.", "Its runs, timed or not, include those on its reference."]}}